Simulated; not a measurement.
{"formula": "TiNi14Zn", "space_group": "P4/mmm", "property": "electric field gradients and quadrupole couplings", "method": {"name": "r²SCAN", "program": "our DFT code", "known_error": "In our tests on 74 crystals, none a known magnet or with a U, 83 quadrupole couplings lay typically 10% from the measured ones, but small ones can be far off, and in four salts with nearly degenerate d orbitals Fe's Mössbauer splittings were mostly 1.6 to 3 times too large."}, "notes": ["The gradients are for atoms at rest. Vzz is the tensor's principal value of largest size. A coupling is the size of eQVzz/h, for the isotope's tabulated quadrupole moment Q (Stone, IAEA, INDC(NDS)-0833, 2021). A site's number counts its element's sites in the structure's order.", "The gradients are those of the magnetic state, whose order, uneven filling of the orbitals or slight distortion can give a site a gradient or an asymmetry that the structure's symmetry forbids. Where it makes a site's atoms differ, the largest is given. An NQR line leaves out the hyperfine field of that order, which would split it.", "The remaining notes are on the crystal's structure and ground state.", "r²SCAN can give a metal moments that are too large, or that the real one lacks, and can choose the wrong order."], "caution": "Some of these results are doubtful; see the notes after them.", "structure": {"cell": {"a": 4.97, "c": 7.052}, "sites": [["Ti", "1a", 0, 0, 0], ["Ni", "1b", 0, 0, 0.5], ["Ni", "1d", 0.5, 0.5, 0.5], ["Ni", "2e", 0, 0.5, 0.5], ["Ni", "2f", 0, 0.5, 0], ["Ni", "8r", 0.2503, 0.2503, 0.2566], ["Zn", "1c", 0.5, 0.5, 0]], "relaxed_in": "r²SCAN", "starting_structure": "a calculated one from the Alexandria database"}, "values": {"sites": {"Ti": {"Vzz_1e21_V_per_m2": -1.35, "asymmetry": 0.0, "isotope": "49Ti", "quadrupole_coupling_size_MHz": 8.05, "highest_NQR_line_MHz": 1.73}, "Ni1": {"Vzz_1e21_V_per_m2": 2.76, "asymmetry": 0.0, "isotope": "61Ni", "quadrupole_coupling_size_MHz": 10.8, "highest_NQR_line_MHz": 5.4}, "Ni2": {"Vzz_1e21_V_per_m2": -0.93, "asymmetry": 0.0, "isotope": "61Ni", "quadrupole_coupling_size_MHz": 3.64, "highest_NQR_line_MHz": 1.82}, "Ni3": {"Vzz_1e21_V_per_m2": 1.23, "asymmetry": 0.02, "isotope": "61Ni", "quadrupole_coupling_size_MHz": 4.81, "highest_NQR_line_MHz": 2.4}, "Ni4": {"Vzz_1e21_V_per_m2": 4.42, "asymmetry": 0.13, "isotope": "61Ni", "quadrupole_coupling_size_MHz": 17.3, "highest_NQR_line_MHz": 8.68}, "Ni5": {"Vzz_1e21_V_per_m2": -0.87, "asymmetry": 0.06, "isotope": "61Ni", "quadrupole_coupling_size_MHz": 3.42, "highest_NQR_line_MHz": 1.71}, "Zn": {"Vzz_1e21_V_per_m2": 0.2, "asymmetry": 0.0, "Vzz_axis": "along c", "isotope": "67Zn", "quadrupole_coupling_size_MHz": 0.6, "highest_NQR_line_MHz": 0.18}}}, "ground_state": {"method": "r²SCAN", "program": "our DFT code", "energy_above_hull_meV_per_atom": 38, "magnetic_order": "ferromagnetic"}, "notes_on_the_results": {"notes": ["The gradient at Ni1, Ni2, Ni3, Ni4 and Ni5 is less sure than the known error says. In our repeats of gradients over 0.3 × 10²¹ V/m² that passed our other checks, our DFT code's and VASP's sizes differed by over a quarter at 17 of 48 sites of Ni and 12 of 44 of Ir, against 4% of all others.", "At Ti, Ni1, Ni2, Ni3, Ni4 and Ni5, a coarser mesh of k-points may change the gradient by up to a quarter, or by 0.04 × 10²¹ V/m² where it is small."]}, "run_times": {"this_property": ["Our DFT code, r²SCAN single point with electric field gradients, 2 runs (16 atoms, spin-polarised): 36 s (490 k-points) and 65 s (1,134 k-points) on 16 vCPUs (AMD EPYC)."]}}